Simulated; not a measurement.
{"formula": "Mn4Nb2O9", "space_group": "P-3c1", "property": "altermagnetism and spin splitting", "method": {"name": "r²SCAN+U (U = 1.7 eV on Mn)", "program": "dft", "known_error": "Its classing of a given order agreed with a second analysis for all 137 antiferromagnets in our tests, so it is as sure as the calculated order and structure."}, "notes": ["The remaining notes are on the crystal's structure and ground state.", "In our tests on oxides of divalent Mn or Ni, the gap in r²SCAN with a U was mostly too narrow, by up to 1.8 eV.", "r²SCAN+U can choose the wrong magnetic order, or give one to a crystal that really has none."], "values": {"is_altermagnet": false, "largest_spin_moment_within_a_sphere_μB": 4.2, "best_other_order_less_best_altermagnet_meV_per_magnetic_atom": -3.4}, "measured": ["Measured: ordered moment 5 μB (trigonal, for Mn, 4.2 K).", "Measured: ordered moment 5 μB (ordered corundum, for Mn).", "Measured: ordered moment 5 μB (for Mn, approximate, neutron diffraction)."], "structure": {"cell": {"a": 5.321, "c": 14.316}, "sites": [["Mn", "4d", "1/3", "2/3", 0.0182], ["Mn", "4d", "1/3", "2/3", 0.3022], ["Nb", "4c", 0, 0, 0.1423], ["O", "6f", 0.2782, 0, 0.25], ["O", "12g", 0.0271, 0.336, 0.9142]], "relaxed_in": "r²SCAN+U (U = 1.7 eV on Mn)", "starting_structure": "a measured one from the Crystallography Open Database"}, "ground_state": {"method": "r²SCAN+U", "program": "dft", "energy_above_hull_meV_per_atom": 0, "magnetic_order": "antiferromagnetic"}, "notes_on_the_results": {"notes": ["In the calculated order, spins are parallel out to 3.09 Å, and opposed in all of the Mn1–Mn1 pairs at 3.12 Å and in all of the Mn2–Mn2 pairs at 3.42 Å. An element's sites are numbered as they come in the structure. The real crystal's pattern can be another.", "It isn't an altermagnet, since an inversion takes one spin's atoms to the other's, which makes the two spins' bands the same at every k-point. Of the orders that were searched, the best altermagnet lies 3.4 meV per Mn higher. That compares the best order of each sort on the structure and k-points of the search's rougher runs, and so leaves out what each gains by relaxing."]}}